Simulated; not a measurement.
{"formula": "ZnGa3", "space_group": "P4/mmm", "property": "electric field gradients and quadrupole couplings", "method": {"name": "r²SCAN", "program": "dft", "known_error": "In our tests on 74 crystals, 83 quadrupole couplings of various elements lay typically 10% from the measured ones, and within 25% four times in five, though small ones can be far off."}, "notes": ["The gradients are for atoms at rest. Vzz is the tensor's principal value of largest size. A coupling is the size of eQVzz/h, for the isotope's tabulated quadrupole moment Q (Stone, IAEA, INDC(NDS)-0833, 2021). A site's number counts its element's sites in the structure's order."], "caution": "Some of these results are doubtful; see the notes after them.", "values": {"sites": {"Zn": {"Vzz_1e21_V_per_m2": -3.76, "asymmetry": 0.0, "isotope": "67Zn", "quadrupole_coupling_size_MHz": 11.1, "highest_NQR_line_MHz": 3.33}, "Ga1": {"Vzz_1e21_V_per_m2": -3.57, "asymmetry": 0.0, "Vzz_axis": "along c (towards a neighbouring Ga)", "isotope": "69Ga", "quadrupole_coupling_size_MHz": 14.7, "highest_NQR_line_MHz": 7.37}, "Ga2": {"Vzz_1e21_V_per_m2": -3.68, "asymmetry": 0.13, "Vzz_axis": "along c (towards a neighbouring Ga)", "isotope": "69Ga", "quadrupole_coupling_size_MHz": 15.2, "highest_NQR_line_MHz": 7.63}}}, "structure": {"cell": {"a": 5.158, "c": 2.614}, "sites": [["Zn", "1a", 0, 0, 0], ["Ga", "1c", 0.5, 0.5, 0], ["Ga", "2e", 0, 0.5, 0.5]], "relaxed_in": "r²SCAN", "starting_structure": "a calculated one from the Alexandria database"}, "ground_state": {"method": "r²SCAN", "program": "dft", "energy_above_hull_meV_per_atom": 149, "magnetic_order": "none"}, "notes_on_the_results": {"notes": ["By Löwdin's projections, Ga1's p orbital along the axis of Vzz holds 0.67 electrons, and the two across it 0.61 each on average; Ga2's p orbital along the axis of Vzz holds 0.73 electrons, and the two across it 0.72 each on average. These counts move charge from anions to cations, so they compare only between sites with like neighbours, and to about 0.03 electron. In our tests an imbalance of under 0.2 electron followed the gradient poorly.", "At Zn, a coarser mesh of k-points may change the gradient by up to a quarter, or by 0.04 × 10²¹ V/m² where it is small.", "The remaining notes are on the crystal's structure and ground state.", "The crystal's relaxation began in space group Pmm2 with 4 atoms in the primitive cell, and ended within 0.03 Å of the higher symmetry of space group P4/mmm.", "Another structure of this formula, one from the Materials Project in space group Pm-3m, lies 20 meV per atom below the crystal."]}, "run_times": {"this_property": ["r²SCAN single point with electric field gradients (4 atoms, 14,036 k-points): 20 s on 16 vCPUs (Intel Xeon).", "r²SCAN single point with electric field gradients (4 atoms, 5,324 k-points): 41 s on 4 vCPUs (Intel Xeon).", "r²SCAN single point (4 atoms, 3,000 k-points): 32 s on 4 vCPUs (Intel Xeon).", "Together these used 10 vCPU-minutes."]}}